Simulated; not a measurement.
{"material": "amorphous SiO₂/largely crystalline HfO₂ with an oxide layer of U, at 10.9×10¹⁴ cations/cm²", "family": "thinner and thicker dipole layers between amorphous silica and largely crystalline hafnia", "design": {"dopant": "U", "codopant": null, "share": 50, "cations": 12}, "added_cations_1e14_per_cm2": {"U": 10.88}, "method": "Learned potentials made this structure. NEP89 quenched the two films, and PET-MAD relaxed them, and then, with every mass set to 25 u, melted the middle of the stack at 5000 K, held it at 3200 K for 4.5 ps, cooled it to 1400 K in 9 ps and then to 100 K, and relaxed it. r²SCAN at 500 eV (PAW, Γ point, dipole correction) then relaxed it for up to 12 steps, towards 0.12 eV/Å. Atoms tagged 0 stayed where the potentials put them, and those tagged 2 moved as one body. The undoped stacks' and crystalline oxides' values were calculated beforehand in the DFT code, with the same PAW files. A threshold shift is the vacuum step of a blank, which is the same stack with a layer of HfO₂, less this stack's. The blank's layer has as many cations as this one. What HSE06 adds to the blank is taken from a blank with eight. No cell was tested for whether bonds still join the silica to the hafnia.", "check_against_measurements": "At this dose the method failed its check. With La, Al and Y, mean shifts from the blank were 0.37 V off, where predicting no shift gives 0.29, though the three came out in the measured order. From the stack with no layer, which wasn't the check's zero, they were 0.20 V off. The measured values were interpolated or scaled from other doses, and the other elements and quantities are unchecked at this one. No measured shift was compared for U.", "limits": "There is no silicon channel, gate metal or fixed charge, and the layer was put at the interface by hand. The potentials have no explicit long-range electrostatics. PET-MAD's energies favour large dipoles more than r²SCAN's do, so it probably exaggerates differences between layers. The slab's free faces can set its gap. The melt's height is fixed by an assumed volume for each oxide, which the added thickness mostly repeats.", "note": "This is one small glass. Its step scatters from glass to glass by 0.6 to 1.2 V, depending on the layer, so only the mean of many is a prediction. A state's shares are as the DFT code divides it among the atoms, and another division would give other shares.", "zero_of_the_shifts": "The blank only adds HfO₂ to HfO₂, which should shift nothing, yet its vacuum step lies 0.41 ± 0.05 V from that of the stack with no layer, for an unknown cause. So the zero of these shifts is unsure by about that much, and those from the blank were mostly more negative than the measured ones. This layer's mean shift is negative from the blank and positive from the stack with no layer, so the calculation doesn't show which way it moves a threshold.", "threshold_shift_of_all_cells_V": {"mean": -0.301, "standard_error": 0.068, "cells": 117, "mean_from_the_stack_with_no_layer": 0.096}, "r2SCAN": {"vacuum_step_hafnia_less_silica_eV": -1.442, "slab_gap_eV": 1.499, "highest_filled_state_shares": {"O": 0.95, "Si": 0.0, "Hf": 0.04, "U": 0.01}, "lowest_empty_state_shares": {"O": 0.08, "Si": 0.0, "Hf": 0.0, "U": 0.92}, "threshold_shift_V": 0.373, "largest_force_left_eV_per_angstrom": 0.809, "dopants": {"U": {"effective_coordination_number": 4.52, "oxygen_bond_angstrom": 2.009, "share_of_its_oxygens_on_Si": 0.17, "share_of_its_oxygens_on_Hf": 0.34}}, "Si_O_Si_bridges": 44, "oxygens_on_one_Si": 8, "O_O_bonds": 0}, "HSE06_on_that_structure": {"vacuum_step_hafnia_less_silica_eV": -1.587, "slab_gap_eV": 2.954}, "structure_from_the_learned_potentials": {"cell_angstrom": [10.5, 10.5, 33.0], "elements": "O O Si O Si O Si O O O O Si O Si O O Si O O O O O O Si O O O O Si O O O Si Si Si O O Si O O Si O Si O O Si Si O O Si O Si Si O Si Si O O O O O O O O O O O Si O O Si Si O O Hf Hf O O O Hf Hf O O O O Hf Hf O Hf O Hf Hf O O O O O O O Hf Hf O O O O O O O O O Hf Hf O O O Hf Hf O O Hf O Hf O O O O Hf O Hf Hf O Hf Hf O O O O O Hf O Hf O O O O O U O U O O O U O O U O U O O O O O O O O O O O O O O O O O U O U O O O U U O O O U U O U O O", "tags": "000011001110110101010000001100001000010110110011101011110100011001001010111221221112122122212111212211112111122112121222212221112221122212121221111111111111111111111111111111111111111111111111", "positions_angstrom": [[2.664, 7.051, 7.704], [5.564, 3.476, 8.175], [6.219, 0.589, 7.205], [2.446, 10.055, 9.115], [5.502, 4.771, 13.43], [6.277, 4.125, 17.21], [6.163, 3.412, 6.675], [1.375, 8.033, 5.671], [0.526, 7.823, 12.295], [4.225, 4.923, 14.467], [0.612, 3.873, 19.905], [8.824, 4.387, 7.493], [2.705, 9.611, 12.302], [1.671, 8.643, 13.123], [7.292, 1.156, 8.317], [0.691, 5.42, 11.254], [5.41, 6.345, 6.181], [4.152, 6.986, 10.102], [6.736, 7.254, 5.872], [0.169, 9.805, 10.333], [0.376, 8.959, 7.923], [8.032, 5.595, 8.173], [9.531, 3.603, 8.733], [0.558, 3.048, 8.755], [3.46, 4.846, 8.754], [6.916, 9.828, 6.471], [5.365, 5.981, 12.34], [4.618, 0.854, 11.806], [0.179, 8.973, 6.324], [4.008, 6.889, 5.487], [3.392, 2.081, 8.776], [5.607, 4.732, 5.858], [0.886, 3.862, 11.656], [7.649, 8.38, 6.663], [3.836, 6.4, 8.631], [9.908, 4.815, 6.352], [5.872, 1.86, 6.208], [9.441, 0.073, 10.968], [5.21, 6.528, 7.78], [1.398, 7.624, 9.911], [5.289, 2.312, 11.556], [7.77, 8.082, 8.273], [5.381, 7.145, 11.177], [9.355, 6.956, 10.191], [9.162, 8.438, 6.025], [3.307, 0.58, 8.153], [7.991, 6.843, 9.288], [7.904, 10.107, 10.529], [10.128, 3.236, 12.439], [0.934, 4.253, 6.247], [2.167, 3.745, 12.691], [4.21, 3.451, 9.039], [7.657, 1.129, 9.889], [5.164, 8.632, 11.823], [1.162, 9.106, 9.3], [4.33, 9.89, 12.51], [0.987, 2.714, 5.625], [4.479, 3.35, 10.616], [1.383, 4.032, 7.776], [1.86, 5.415, 5.614], [4.829, 0.07, 7.901], [1.163, 3.071, 10.25], [6.316, 1.624, 15.879], [2.594, 0.757, 6.698], [7.766, 3.491, 6.693], [6.838, 4.832, 14.347], [0.278, 0.039, 5.818], [2.464, 6.873, 6.084], [9.708, 0.158, 12.534], [0.528, 1.597, 8.007], [0.323, 6.944, 10.93], [1.073, 1.298, 6.477], [7.65, 3.457, 23.356], [8.751, 3.466, 17.938], [8.701, 5.27, 23.321], [2.396, 8.791, 27.092], [0.926, 8.794, 25.698], [5.085, 7.485, 15.753], [8.896, 8.802, 25.491], [2.398, 1.789, 27.091], [9.015, 1.803, 23.279], [3.052, 10.408, 16.3], [10.152, 7.149, 23.758], [1.25, 0.042, 27.513], [3.682, 2.096, 14.738], [2.397, 5.287, 27.089], [10.314, 3.54, 25.976], [4.861, 3.583, 23.881], [7.65, 5.292, 27.076], [3.695, 7.04, 27.462], [5.06, 7.041, 25.986], [3.515, 1.783, 23.387], [3.694, 0.04, 27.467], [2.452, 2.216, 21.44], [2.355, 7.127, 23.558], [7.602, 6.976, 23.639], [8.897, 1.791, 25.494], [4.632, 0.046, 23.913], [0.929, 5.29, 25.693], [5.058, 0.041, 25.989], [3.413, 5.335, 23.427], [4.523, 8.377, 21.818], [10.326, 1.85, 21.653], [2.208, 0.303, 23.126], [3.642, 8.795, 25.506], [2.151, 5.33, 21.812], [3.266, 3.962, 19.355], [4.831, 5.32, 21.985], [9.606, 8.585, 21.382], [6.172, 8.792, 25.693], [5.061, 3.54, 25.986], [0.977, 3.675, 22.062], [8.634, 0.73, 19.272], [6.174, 1.789, 25.699], [9.067, 6.151, 19.388], [10.315, 7.042, 25.975], [3.338, 8.985, 23.255], [8.947, 7.044, 27.444], [6.504, 0.039, 27.511], [7.649, 8.793, 27.078], [8.9, 5.293, 25.491], [5.94, 7.092, 22.323], [1.25, 3.541, 27.513], [8.945, 0.044, 27.454], [3.646, 1.788, 25.505], [2.327, 3.544, 23.621], [9.832, 2.362, 19.38], [4.382, 1.731, 17.929], [7.652, 1.79, 27.082], [10.312, 0.044, 25.979], [3.694, 3.537, 27.462], [8.831, 8.636, 23.315], [6.01, 3.662, 22.208], [6.174, 5.292, 25.692], [6.505, 3.545, 27.507], [1.252, 7.039, 27.507], [7.902, 8.585, 19.116], [8.945, 3.543, 27.447], [1.509, 0.378, 21.061], [3.646, 5.287, 25.506], [0.987, 7.035, 22.034], [0.928, 1.792, 25.697], [6.506, 7.043, 27.506], [7.718, 0.974, 22.0], [10.107, 0.592, 16.223], [2.145, 3.439, 16.691], [7.682, 3.925, 16.071], [5.79, 3.432, 20.102], [4.781, 0.599, 15.962], [2.759, 7.573, 13.765], [7.867, 1.871, 13.839], [3.437, 5.908, 17.296], [10.071, 7.722, 19.045], [4.746, 10.049, 14.07], [4.941, 1.923, 21.913], [0.771, 9.671, 16.454], [1.203, 6.789, 19.951], [7.172, 8.062, 16.739], [10.15, 3.516, 23.777], [9.215, 1.536, 10.23], [0.66, 9.233, 18.831], [6.668, 2.03, 10.76], [6.008, 9.568, 17.222], [9.708, 10.471, 23.811], [4.863, 6.956, 23.956], [7.103, 8.87, 22.126], [8.351, 3.442, 20.459], [9.347, 3.638, 15.259], [0.875, 1.189, 19.289], [6.375, 6.191, 18.976], [0.978, 1.808, 14.304], [0.585, 5.786, 17.658], [6.765, 6.864, 10.353], [1.814, 8.122, 16.612], [5.929, 0.392, 19.842], [3.34, 6.747, 15.519], [10.123, 5.342, 21.964], [4.355, 1.794, 19.849], [7.648, 8.954, 15.208], [9.588, 8.389, 17.054], [5.494, 3.245, 12.862], [9.65, 1.746, 13.923], [7.641, 10.066, 20.501], [7.257, 5.432, 21.668], [7.869, 6.247, 16.617], [1.75, 5.469, 15.064], [1.918, 4.931, 18.568], [7.378, 4.757, 19.464], [1.752, 8.891, 21.742], [2.403, 3.542, 14.764], [0.937, 9.394, 14.357], [3.26, 0.156, 20.118]]}, "structure_after_r2SCAN": {"cell_angstrom": [10.5, 10.5, 33.0], "elements": "O O Si O Si O Si O O O O Si O Si O O Si O O O O O O Si O O O O Si O O O Si Si Si O O Si O O Si O Si O O Si Si O O Si O Si Si O Si Si O O O O O O O O O O O Si O O Si Si O O Hf Hf O O O Hf Hf O O O O Hf Hf O Hf O Hf Hf O O O O O O O Hf Hf O O O O O O O O O Hf Hf O O O Hf Hf O O Hf O Hf O O O O Hf O Hf Hf O Hf Hf O O O O O Hf O Hf O O O O O U O U O O O U O O U O U O O O O O O O O O O O O O O O O O U O U O O O U U O O O U U O U O O", "tags": "000011001110110101010000001100001000010110110011101011110100011001001010111221221112122122212111212211112111122112121222212221112221122212121221111111111111111111111111111111111111111111111111", "positions_angstrom": [[2.664, 7.051, 7.704], [5.564, 3.476, 8.175], [6.219, 0.589, 7.205], [2.446, 10.055, 9.115], [5.41, 4.787, 13.393], [6.159, 4.02, 17.128], [6.163, 3.412, 6.675], [1.375, 8.033, 5.671], [0.552, 7.811, 12.351], [4.16, 4.907, 14.471], [0.367, 3.0, 19.491], [8.824, 4.387, 7.493], [2.689, 9.588, 12.455], [1.648, 8.609, 13.263], [7.292, 1.156, 8.317], [0.658, 5.425, 11.27], [5.41, 6.345, 6.181], [4.118, 6.983, 10.096], [6.736, 7.254, 5.872], [0.164, 9.822, 10.341], [0.376, 8.959, 7.923], [8.032, 5.595, 8.173], [9.531, 3.603, 8.733], [0.558, 3.048, 8.755], [3.46, 4.846, 8.754], [6.916, 9.828, 6.471], [5.288, 5.989, 12.311], [4.511, 0.863, 11.736], [0.179, 8.973, 6.324], [4.008, 6.889, 5.487], [3.392, 2.081, 8.776], [5.607, 4.732, 5.858], [0.869, 3.866, 11.629], [7.649, 8.38, 6.663], [3.836, 6.4, 8.631], [9.908, 4.815, 6.352], [5.872, 1.86, 6.208], [9.413, 0.055, 10.967], [5.21, 6.528, 7.78], [1.381, 7.64, 9.939], [5.244, 2.306, 11.542], [7.77, 8.082, 8.273], [5.362, 7.134, 11.135], [9.341, 6.98, 10.217], [9.162, 8.438, 6.025], [3.307, 0.58, 8.153], [7.991, 6.841, 9.284], [7.889, 10.082, 10.511], [10.145, 3.222, 12.456], [0.934, 4.253, 6.247], [2.187, 3.721, 12.615], [4.21, 3.451, 9.039], [7.633, 1.11, 9.891], [5.129, 8.644, 11.707], [1.152, 9.114, 9.303], [4.321, 9.879, 12.42], [0.987, 2.714, 5.625], [4.475, 3.372, 10.614], [1.383, 4.032, 7.776], [1.86, 5.415, 5.614], [4.829, 0.07, 7.901], [1.154, 3.065, 10.247], [6.22, 1.684, 15.785], [2.594, 0.757, 6.698], [7.766, 3.491, 6.693], [6.758, 4.891, 14.303], [0.278, 0.039, 5.818], [2.464, 6.873, 6.084], [9.659, 0.121, 12.546], [0.528, 1.597, 8.007], [0.31, 6.962, 10.961], [1.073, 1.298, 6.477], [7.387, 2.471, 23.135], [8.492, 2.905, 17.606], [8.416, 4.324, 23.022], [2.054, 7.836, 26.746], [0.584, 7.839, 25.353], [4.96, 7.3, 15.953], [8.554, 7.847, 25.146], [2.056, 0.834, 26.746], [8.764, 0.868, 22.909], [3.232, 10.018, 16.022], [9.777, 6.19, 23.453], [0.908, -0.912, 27.167], [3.688, 2.005, 14.642], [2.055, 4.332, 26.744], [9.972, 2.586, 25.63], [4.529, 2.601, 23.571], [7.308, 4.338, 26.73], [3.353, 6.085, 27.116], [4.718, 6.087, 25.64], [3.191, 0.83, 23.067], [3.352, -0.914, 27.121], [2.171, 1.328, 20.923], [2.007, 6.18, 23.258], [7.237, 6.059, 23.204], [8.555, 0.837, 25.148], [4.287, -0.905, 23.559], [0.587, 4.335, 25.347], [4.716, -0.914, 25.643], [3.101, 4.41, 23.073], [4.186, 7.438, 21.43], [10.094, 0.874, 21.185], [1.894, -0.587, 22.638], [3.3, 7.84, 25.16], [1.832, 4.444, 21.439], [3.057, 3.385, 19.138], [4.549, 4.304, 21.695], [9.264, 7.499, 21.1], [5.83, 7.838, 25.347], [4.719, 2.586, 25.64], [0.672, 2.754, 21.647], [8.352, -0.043, 19.02], [5.832, 0.835, 25.354], [8.732, 5.377, 19.218], [9.973, 6.087, 25.629], [3.044, 8.015, 22.899], [8.605, 6.09, 27.098], [6.162, -0.915, 27.165], [7.307, 7.838, 26.732], [8.558, 4.339, 25.145], [5.604, 6.117, 21.842], [0.908, 2.587, 27.167], [8.603, -0.91, 27.109], [3.304, 0.834, 25.16], [2.018, 2.592, 23.19], [9.559, 1.623, 18.823], [4.141, 1.302, 17.71], [7.31, 0.836, 26.736], [9.97, -0.91, 25.633], [3.352, 2.582, 27.116], [8.451, 7.678, 22.975], [5.759, 2.642, 21.989], [5.832, 4.338, 25.346], [6.163, 2.59, 27.161], [0.91, 6.084, 27.162], [7.549, 7.838, 18.649], [8.603, 2.588, 27.101], [1.191, -0.634, 20.612], [3.304, 4.333, 25.16], [0.623, 6.125, 21.768], [0.586, 0.838, 25.351], [6.164, 6.089, 27.16], [7.343, 0.199, 21.648], [9.921, 0.483, 16.196], [2.03, 3.121, 16.571], [7.582, 3.796, 15.885], [5.548, 2.555, 19.871], [4.835, 0.431, 15.772], [2.748, 7.54, 13.914], [7.866, 1.9, 13.839], [3.228, 5.661, 17.347], [9.715, 6.955, 18.744], [4.974, 10.02, 13.895], [4.619, 0.958, 21.599], [0.653, 9.634, 16.662], [0.851, 6.054, 19.692], [7.238, 7.759, 16.323], [9.88, 2.542, 23.4], [9.177, 1.535, 10.271], [0.208, 8.571, 19.144], [6.63, 1.982, 10.782], [6.451, 9.523, 16.548], [9.358, 9.519, 23.431], [4.535, 6.048, 23.554], [6.763, 8.023, 21.675], [8.139, 2.574, 20.058], [9.35, 3.579, 15.176], [0.624, 0.385, 18.48], [5.961, 5.552, 19.576], [1.01, 1.707, 14.242], [0.349, 5.25, 17.451], [6.751, 6.838, 10.339], [1.705, 8.09, 16.905], [5.561, -0.378, 19.422], [3.172, 6.659, 15.673], [9.824, 4.388, 21.646], [3.956, 1.041, 19.595], [7.583, 7.872, 14.564], [9.494, 8.208, 16.882], [5.444, 3.246, 12.855], [9.66, 1.712, 13.913], [7.262, 9.301, 20.151], [6.997, 4.338, 21.497], [7.994, 5.88, 16.627], [1.688, 5.33, 15.039], [1.702, 4.364, 18.397], [7.036, 4.021, 19.313], [1.449, 7.959, 21.457], [2.403, 3.434, 14.65], [0.883, 9.276, 14.538], [2.886, -0.683, 19.57]]}, "run_times": ["melt and quench of 2 cells with the learned potential PET-MAD, 64 runs (192 atoms): 3,184 to 7,906 s each on 4 vCPUs (AMD EPYC, Intel Xeon).", "r²SCAN relaxation, 128 runs (192 atoms): 1,016 to 10,690 s each on 16 vCPUs (AMD EPYC, Intel Xeon).", "HSE06 single point, 4 runs (192 atoms): 844 to 1,442 s each on 16 vCPUs (AMD EPYC)."]}